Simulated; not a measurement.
{"formula": "Cu2SiSeS2", "space_group": "Imm2", "property": "point defect", "of": {"defect": "interstitial H"}, "method": {"name": "HSE06 supercell at one k-point, with the atoms held where r²SCAN left them after a search in PBEsol, and corrected for its size", "program": "VASP 6.6.1, with our DFT code for the band gap and the permittivities, our DFT code for the step to the valence-band top, and pydefect 0.10.1 for the correction", "known_error": "Hydrogen's levels were 0.09 eV from measured ones on average in eight semiconductors. Any check of this hybrid's levels against measurement, here or in the notes, used r²SCAN's step from the supercell's highest filled level to the valence-band top. None was repeated with the hybrid's own step, which is used here. That step is calculated in our DFT code, and is taken to be the same in VASP."}, "notes": ["Charges from +1 to −1 were calculated, in a supercell of 54 atoms whose images lie 11.1 Å apart. There, at one mean-value k-point, away from Γ, VASP relaxed twelve defect structures with PBEsol, and then, with r²SCAN, the best at each charge that the defect held. A relaxation stops, often at its first step in the second functional, once it is predicted to gain under 4 meV more in the first or 8 meV in the second, and that gain is counted. One that runs out of steps may have up to 50 meV left. The size correction (after Kumagai and Oba) uses a static permittivity of 9.8 to 12.5 by axis.", "Only its likeliest places were calculated, so a lower one may have been missed. Only the nearest neighbours are listed, so longer bonds may be left out.", "The remaining notes are on the crystal's structure and ground state.", "r²SCAN puts Cu's and Ag's filled d levels too high, so such a compound's gap is typically 0.6 to 1.1 eV too narrow, and can close."], "caution": "Some of these results are doubtful; see the notes after them.", "structure": {"cell": {"a": 3.745, "b": 11.056, "c": 5.371}, "sites": [["Cu", "4d", 0, 0.3252, 0], ["Si", "2a", 0, 0, 0.0602], ["Se", "2b", 0, 0.5, 0.2856], ["S", "4d", 0, 0.1631, 0.2632]], "relaxed_in": "r²SCAN", "starting_structure": "a calculated one, made by putting other elements into a structure from the Materials Project or the Crystallography Open Database and relaxing it with the learned potential PET-OMat"}, "values": {"host_band_gap_eV": 1.26, "stable_charges": [1, -1], "transition_levels": [{"charges": "+1/-1", "above_valence_band_eV": 0.51, "below_conduction_band_eV": 0.76}]}, "ground_state": {"method": "r²SCAN", "program": "our DFT code", "energy_above_hull_meV_per_atom": 5, "magnetic_order": "none"}, "notes_on_the_results": {"notes": ["VASP then ran HSE06 on two of the defect's structures and on the perfect cell, with the atoms held. Those are the states that were stable in r²SCAN or might become so, and the hybrid hasn't tested any other charge. The valence-band top is the perfect cell's highest level, moved by HSE06's own step from its k-point to the true top, and the gap of 1.3 eV is HSE06's by our DFT code. The step from the perfect cell's highest filled level to the valence-band top is 0.32 eV, by two HSE06 runs in our DFT code on r²SCAN's structures: the perfect supercell at its one k-point, and the crystal's own cell on a k-mesh. Having only one k-point shifts that level, usually downwards through the exact exchange, and counting the step from it cancels that error.", "As the Fermi level rises through the gap, the defect's charge goes from +1 to −1. (+1/−1) lies 0.51 eV above the valence-band top and 0.76 eV below the conduction-band bottom. It takes more than one electron at once (negative U), and there the charge 0 lies 0.45 eV higher by a hydrogen-like estimate.", "Counting from the valence-band top, the study from r²SCAN's energies, in the same gap, has (+1/−1) at 0.55 eV.", "At a charge of +1, it has 1 S at 1.41 Å, and one Cu atom has moved 0.8 Å away from it. At a charge of −1, it has 2 Si at 1.64 to 1.68 Å.", "Another form of this crystal is 5 meV per atom lower, so this one may be unstable to a distortion that this supercell can't hold."]}, "run_times": {"this_property": ["Our DFT code, r²SCAN single point (6 atoms, 72 k-points): 6 s on 4 vCPUs (Intel Xeon 6975P-C).", "Our DFT code, HSE06 single point with band energies (6 atoms, 135 k-points, bands at 1 k-point): 36 s on 16 vCPUs (AMD EPYC).", "Our DFT code, r²SCAN single point with band energies (6 atoms, 243 k-points, bands at 4 k-points): 10 s on 4 vCPUs (AMD EPYC).", "Our DFT code, r²SCAN DFPT Γ-point phonons, permittivity and Born charges with their ground state (6 atoms, 320 k-points, further k-points of its own for the field's response): 2.4 min on 4 vCPUs (Intel Xeon 6975P-C).", "pydefect, finite-size charge corrections, 14 runs: 2 to 3 s each on 4 vCPUs, summing to 33 s.", "Our DFT code, HSE06 single point of the perfect supercell for the step to the valence-band top (54 atoms, 1 k-point): 31 s on 16 vCPUs (Intel Xeon).", "Our DFT code, HSE06 single point with band edges for the step to the valence-band top (6 atoms, 175 k-points): 29 s on 16 vCPUs (Intel Xeon).", "Its runs, timed or not, include those on the perfect crystal, and the semilocal search for the defect's structures."]}}